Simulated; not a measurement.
{"fragment": "C2H5", "formula": "C2H5", "face": "PtSi(011)", "about": "Part of a network of reactions for the thermal atomic layer deposition of PtSi on itself. The slab was cut from the crystal at rev-vdW-DF2's lattice (a = 5.657, b = 3.626, c = 5.967 Å), and is 8.2 Å thick, with its lowest 50% of atoms held and Si outermost. In rev-vdW-DF2 it had the lowest surface energy of 37 endings of 9 low-index faces that aren't polar, each in its smallest cell, at chemical potentials midway between those of the film's equilibria with its two neighbouring solids. In rev-vdW-DF2's tests of this slab with Cl, CO and an adatom, a finer k-mesh than the energies' moved an energy of adsorption by up to 0.02 eV (1.4%), and more held layers by 0.11 eV (9.7%), where the percentages are of those energies' mean size.", "method": "Plane-wave PAW DFT. rev-vdW-DF2 made the structures and vibrations, from starts that learned potentials proposed, and r²SCAN+rVV10, optB88-vdW and RPBE are single points on those structures. optB88-vdW is close kin to rev-vdW-DF2, so their agreement shows little, and RPBE has no dispersion, so it binds large fragments too weakly. A star marks what is adsorbed. Each fragment is alone in its cell on a clean face, where a film that grows is crowded and rough. Energies are electronic, with no zero-point energy unless they say so. The slab is Pt48Si48, with its lowest 48 atoms held, in a cell of 1.58 nm² by 25 Å, with a dipole correction. Its k-mesh is 2×2 shifted for structures and 2×2 shifted for energies, which are extrapolated from a Gaussian smearing of 0.2 eV. Each energy had a search for lower electronic states. rev-vdW-DF2's also tested for a magnet, and the other methods have spin only where it found one. Free molecules and solids were relaxed in rev-vdW-DF2 too, in cells and meshes of their own, and each method has one cutoff for them and the slab. Atoms count as bonded within 1.22 times the sum of their covalent radii plus 0.1 Å, and hollows of different stacking aren't told apart. Wavenumbers are with the slab held still, so by the reduced mass the stretch of a bond to one of its atoms is too low, by up to about half where that atom is much the lighter.", "search": "The learned potential PET-MAD relaxed 40 starts, which were made by docking it at random sites. It then tried 16 changes to the lowest. Another learned potential relaxed 96 more starts. DFT relaxed 5 of the proposed structures.", "known_errors": ["Against 9 binding energies of H, O and small molecules on Ru, Rh and Ir, derived from measurements, the mean absolute error was 0.33 eV (29% of the mean size) in rev-vdW-DF2, 0.49 (43%) in r²SCAN+rVV10, 0.33 (29%) in optB88-vdW and 0.29 (25%) in RPBE. In rev-vdW-DF2, all of them were too strong. RPBE's error is mostly that of NH₃ and two alkanes, which it binds too weakly or not at all. In rev-vdW-DF2, 7 differences between them of over 0.2 eV (0.61 on average) were 25% off, and 100% had the right sign. So rev-vdW-DF2 missed our pass mark (0.2 eV and 25%, with differences under 50% off and 85% right in sign). Trends between faces are barely tested. No measured case had a halogen, a precursor or a large ligand, or was on Mo or a compound.", "A random 75 early fragments were searched again, about three times as hard and from another seed. In rev-vdW-DF2 that found a state over 0.1 eV lower (3% of a mean formation energy) in 6 of them, by at most 0.8 eV. The larger ones among them had had about 50 to 65 starts on PET-MAD, where later ones have 112."], "formation_energy_eV": {"reaction": "2 CH4(g) → C2H5* + 1.5 H2(g)", "rev-vdW-DF2": 0.05, "r²SCAN+rVV10": -0.04, "optB88-vdW": 0.01, "RPBE": 0.64, "range": "0.68 eV, 368% of their mean size (0.09 eV without RPBE)", "signs": "differ"}, "in_rev-vdW-DF2": {"bonded": "C to 1 Si", "bonds_to_the_slab_Å": {"C1–Si(s)": [1.89]}, "own_bonds_Å": {"C1–H2": 1.1, "C1–H3": 1.1, "C1–C4": 1.53, "C4–H5": 1.1, "C4–H6": 1.1, "C4–H7": 1.1}, "bader_charge_e": -0.6, "bader_charges_e": {"C1": -0.66, "H2": 0.02, "H3": 0.02, "C4": 0.03, "H5": -0.0, "H6": -0.0, "H7": 0.0}, "work_function_eV": {"clean": 5.07, "with_it": 4.85}, "largest_move_of_a_slab_atom_Å": 0.06, "poses_and_their_eV_above_it_on_the_structures_mesh": [["C to 1 Si", 0.0], ["C to 1 Si", 0.02]], "structure_Å": "C1 0.00 0.00 1.84; H2 -0.93 -0.43 2.24; H3 0.07 1.03 2.23; C4 1.21 -0.83 2.26; H5 1.15 -1.86 1.89; H6 2.15 -0.40 1.88; H7 1.29 -0.87 3.36; Si(s) -0.28 0.19 -0.02"}, "run_times": ["a search for a fragment's poses with the learned potential PET-MAD (103 atoms): 156 s on 16 vCPUs (AMD EPYC).", "relaxations with a learned potential, and not DFT (103 atoms): 11 s on one shared H100.", "rev-vdW-DF2 relaxation of a slab, 6 runs (96 to 103 atoms): 43 to 515 s each on 16 vCPUs (AMD EPYC, Intel Xeon).", "rev-vdW-DF2 single point on a slab, with a search for lower electronic states, 3 runs (96 to 103 atoms): 25 to 493 s each on 16 vCPUs (AMD EPYC, Intel Xeon).", "r²SCAN+rVV10 single point on a slab, with a search for lower electronic states, 2 runs (96 to 103 atoms): 137 to 435 s each on 16 vCPUs (AMD EPYC, Intel Xeon).", "optB88-vdW single point on a slab, with a search for lower electronic states, 2 runs (96 to 103 atoms): 42 to 159 s each on 16 vCPUs (AMD EPYC, Intel Xeon).", "RPBE single point on a slab, with a search for lower electronic states, 2 runs (96 to 103 atoms): 25 to 71 s each on 16 vCPUs (AMD EPYC).", "rev-vdW-DF2 force constants of an adsorbate by finite differences in the DFT code, 2 runs (103 atoms): 326 to 1,228 s each on 16 vCPUs (AMD EPYC, Intel Xeon)."]}